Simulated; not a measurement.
{"formula": "C7H5N3S2", "space_group": "P2_1/c", "property": "effective masses", "method": {"name": "r²SCAN+rVV10 without spin–orbit coupling or phonons, as the bare bands' conductivity masses, averaged over each edge's carriers at 300 K", "program": "The DFT code and BoltzTraP2 26.3.1"}, "notes": ["A carrier's mass is the harmonic mean over directions.", "The distance to the next band is the least at one k-point, among the states within 0.1 eV of the edge.", "Coordinates of k are in the reciprocal axes of the conventional cell.", "The remaining notes are on the crystal's structure and ground state.", "In a crystal of molecules, the gap in r²SCAN+rVV10 was typically 35 to 45% narrower than by G₀W₀ in our tests."], "caution": "Some of these results are doubtful; see the notes after them.", "values": {"electron_mass_mₑ": 2.8, "electron_masses_by_direction_mₑ": {"at 5° from [10−1]": 1.6, "along b": 4.3, "at 4° from [101]": 4.7}, "electron_density_of_states_mass_mₑ": 4.2, "effective_density_of_conduction_states_at_300_K_per_cm3": 2.2e+20, "conduction_bottom_at": "near k = (0.3, 0.04, 0.37)", "distance_to_the_next_conduction_band_eV": 0.0, "hole_mass_mₑ": 6.5, "hole_masses_by_direction_mₑ": {"along b": 3.2, "at 17° from c": 9.6, "at 17° from the normal to the bc plane": 23}, "hole_density_of_states_mass_mₑ": 8.3, "effective_density_of_valence_states_at_300_K_per_cm3": 6e+20, "valence_top_at": "zone-boundary point k = (0.5, 0, 0)", "distance_to_the_next_valence_band_eV": 0.0}, "structure": {"cell": {"a": 7.758, "b": 15.943, "c": 6.576, "beta": 103.95}, "sites": [["C", "4e", 0.0189, 0.2384, 0.1307], ["C", "4e", 0.0727, 0.0931, 0.2099], ["C", "4e", 0.1016, 0.5874, 0.2666], ["C", "4e", 0.1334, 0.1706, 0.1574], ["C", "4e", 0.1874, 0.0198, 0.238], ["C", "4e", 0.2058, 0.6589, 0.2972], ["C", "4e", 0.4238, 0.5857, 0.763], ["H", "4e", 0.062, 0.2001, 0.5919], ["H", "4e", 0.1532, 0.5283, 0.2255], ["H", "4e", 0.2379, 0.6743, 0.8303], ["H", "4e", 0.2669, 0.179, 0.137], ["H", "4e", 0.3415, 0.6579, 0.2802], ["N", "4e", 0.1377, 0.5539, 0.7869], ["N", "4e", 0.1476, 0.7332, 0.3482], ["N", "4e", 0.2677, 0.6104, 0.8012], ["S", "4e", 0.401, 0.1456, 0.7325], ["S", "4e", 0.4037, 0.0213, 0.2036]], "relaxed_in": "r²SCAN+rVV10", "starting_structure": "a measured one from the Crystallography Open Database"}, "ground_state": {"method": "r²SCAN+rVV10", "program": "dft", "energy_above_hull_meV_per_atom": 249, "magnetic_order": "none"}, "notes_on_the_results": {"on_the_method": {"known_error": "We have no test on crystals of molecules or on bands as narrow as its holes', whose masses depend strongly on the functional, and whose real carriers often hop as small polarons."}}, "run_times": {"this_property": ["r²SCAN+rVV10 single point with band energies, 6 runs (68 atoms, 12 k-points): from 6 s (bands at 2 k-points) to 2.4 min (bands at 320 k-points) on 16 vCPUs, summing to 9.1 min.", "BoltzTraP2, band interpolation and Boltzmann transport (68 atoms, 12 bands, 462 irreducible k-points): 5 s on 4 vCPUs (Intel Xeon).", "Together these used 2.4 vCPU-hours."]}}